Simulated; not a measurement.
{"formula": "Sc2Au3", "space_group": "I4/mmm", "property": "Mössbauer parameters", "of": {"nucleus": "197Au"}, "method": {"name": "r²SCAN", "program": "dft", "known_error": "Those of linear gold(I) were 11 to 38% too small, and those of square-planar gold(III) up to 1.9 mm/s off, most of all where the measured one is near zero."}, "notes": ["Spin–orbit coupling is left out, which can move the gradients at and beside Au. In our tests it moved some heavy elements' by next to nothing, and Bi's in Bi₂Se₃ by over half.", "The line was fitted to shifts from −1.47 to +2.45 mm/s, so one outside that range may be further off."], "structure": {"cell": {"a": 3.512, "c": 15.222}, "sites": [["Sc", "4e", 0, 0, 0.3916], ["Au", "2a", 0, 0, 0], ["Au", "4e", 0, 0, 0.1979]], "relaxed_in": "r²SCAN", "starting_structure": "a calculated one, made by putting other elements into a structure from the Materials Project or the Crystallography Open Database and relaxing it with the learned potential PET-OMat"}, "values": {"sites": {"Au1": {"isomer_shift_mm_per_s": null, "quadrupole_splitting_mm_per_s": -1.44, "Vzz_1e21_V_per_m2": -13.6, "asymmetry": 0, "Vzz_axis": "along c (towards a neighbouring Au)"}, "Au2": {"isomer_shift_mm_per_s": null, "quadrupole_splitting_mm_per_s": -1.34, "Vzz_1e21_V_per_m2": -12.6, "asymmetry": 0, "Vzz_axis": "along c (along its bonds to Au and Sc)"}}}, "ground_state": {"method": "r²SCAN", "program": "dft", "energy_above_hull_meV_per_atom": 10, "magnetic_order": "none"}, "notes_on_the_results": {"notes": ["The parameters are for atoms at rest. Velocities are for the γ ray of 77.3 keV. The splitting has the sign of eQVzz, for the ground level's tabulated quadrupole moment Q of +547 mb (Stone, IAEA, INDC(NDS)-0833, 2021). A site's number counts its element's sites in the structure's order.", "At Au1 the isomer shift comes out as +4.62 mm/s.", "At Au2 the isomer shift comes out as +5.03 mm/s.", "By Löwdin's projections in the DFT code, Au1's d orbitals hold 9.62 electrons, and dxy + dx²−y² − (dxz + dyz)/2 − dz² is 0.00, with z along the axis of Vzz; Au2's d orbitals hold 9.62 electrons, and dxy + dx²−y² − (dxz + dyz)/2 − dz² is +0.02, with z along the axis of Vzz. These counts move charge from anions to cations, so they compare only between sites with like neighbours, and to about 0.03 electron. A positive imbalance makes Vzz more positive, but uneven p orbitals, which aren't counted, often outweigh it.", "The isomer shift is against a source in Pt, from the density at the nucleus by a straight line that is fitted to the measured shifts of 12 sites. It misses those by nearly a fifth of their range, so the shift isn't given as a value.", "The remaining notes are on the crystal's structure and ground state.", "The crystal's relaxation began in space group Cmcm with 10 atoms in the primitive cell, and ended within 0.03 Å of the higher symmetry of space group I4/mmm."]}, "run_times": {"this_property": ["r²SCAN single point with electric field gradients (5 atoms, 4,608 k-points): 66 s on 4 vCPUs (Intel Xeon).", "r²SCAN single point with electric field gradients on a coarser k-mesh as a check (5 atoms, 1,944 k-points): 13 s on 4 vCPUs (Intel Xeon).", "r²SCAN single point (5 atoms, 1,125 k-points): 15 s on 4 vCPUs (AMD EPYC).", "Together these used 6.3 vCPU-minutes."]}}